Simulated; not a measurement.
{"formula": "Fe2CrCl8", "space_group": "Cm", "property": "effective masses", "method": {"name": "r²SCAN+U+rVV10 without spin–orbit coupling or phonons, as the bare bands' conductivity masses, averaged over each edge's carriers at 300 K", "program": "The DFT code and BoltzTraP2 26.3.1"}, "notes": ["A carrier's mass is the harmonic mean over directions.", "The distance to the next band is the least at one k-point, among the states within 0.1 eV of the edge.", "A density-of-states mass is that of one band with both spins which would hold as many carriers.", "The moments are held in their order, which a real crystal may have lost at 300 K. Another order, even of nearly the same energy, can halve or double a heavy mass.", "Values are capped at 50 mₑ. A heavier mass is only rough, and the interpolation's noise can make it far too light.", "These masses can depend strongly on the U, and with the same U two codes differed by a quarter in one of our tests. Real carriers in such a crystal may hop as small polarons, which are left out.", "Coordinates of k are in the reciprocal axes of the conventional cell.", "The remaining notes are on the crystal's structure and ground state.", "In our tests on five chlorides and bromides, the gap in r²SCAN with a U was up to 1.5 eV too narrow.", "r²SCAN+U+rVV10 can choose the wrong magnetic order, or give one to a crystal that really has none.", "With a U, an order of the d orbitals can distort a crystal far more than it really does."], "caution": "Some of these results are doubtful; see the notes after them.", "structure": {"cell": {"a": 13.233, "b": 6.968, "c": 5.962, "beta": 90.12}, "sites": [["Fe", "2a", 0, 0, 0], ["Fe", "2a", 0.3252, 0, 0.1641], ["Cr", "2a", 0.1583, 0, 0.5754], ["Cl", "2a", 0.31, 0, 0.7773], ["Cl", "2a", 0.4849, 0, 0.2653], ["Cl", "2a", 0.8441, 0, 0.9026], ["Cl", "2a", 0.9994, 0, 0.3765], ["Cl", "4b", 0.086, 0.2363, 0.8214], ["Cl", "4b", 0.2234, 0.2355, 0.3433]], "relaxed_in": "r²SCAN+U+rVV10 (U = 2.5 eV on Fe and 1 eV on Cr)", "starting_structure": "a calculated one from the Alexandria database"}, "values": {"electron_mass_mₑ": 27, "electron_masses_by_direction_mₑ": {"along c": 17, "along b": 24, "along a": "over 50"}, "electron_density_of_states_mass_mₑ": 12, "effective_density_of_conduction_states_at_300_K_per_cm3": 9.8e+20, "conduction_bottom_at": "zone-boundary point k = (1, 0, 0)", "distance_to_the_next_conduction_band_of_its_spin_eV": 0.0, "distance_to_the_conduction_bottom_of_the_other_spin_eV": 1.96, "hole_mass_mₑ": 12, "hole_masses_by_direction_mₑ": {"at 12° from c": 5.5, "along b": 26, "at 12° from the normal to the bc plane": 36}, "hole_density_of_states_mass_mₑ": 8.4, "effective_density_of_valence_states_at_300_K_per_cm3": 6.1e+20, "valence_top_at": "near k = (0, 0.33, 0.5)", "distance_to_the_next_valence_band_of_its_spin_eV": 0.84, "distance_to_the_valence_top_of_the_other_spin_eV": 0.63}, "ground_state": {"method": "r²SCAN+U+rVV10", "program": "dft", "energy_above_hull_meV_per_atom": 114, "magnetic_order": "ferrimagnetic", "kind_of_order_is_decided_in_this_method": false}, "notes_on_the_results": {"notes": ["Electrons, whose edge lies at the zone-boundary point k = (1, 0, 0): 16.7 mₑ along c, 24.2 along b and 85 along a, with a harmonic mean of 26.6. Their density-of-states mass, that of one band with both spins which would hold as many carriers as all their valleys do, is 11.5 mₑ. At the edge's own wavevector, the next band of its spin lies 0.15 eV higher. Among the states within 0.1 eV of the edge, that vertical distance falls to zero. The other spin's edge lies about 1.96 eV higher.", "HSE06 puts the conduction bottom near k = (0.8, 0, 0.2), so the electrons' masses may differ from these.", "The remaining notes are on the crystal's structure and ground state.", "The crystal's relaxation began in space group C2/m with 11 atoms in the primitive cell, and didn't keep that symmetry.", "The magnetic order is undecided, since the order that was lowest in rougher runs has no final run on this structure.", "The pattern of the opposed spins is in doubt, since the order that was lowest in rougher runs seems to lack a change of structure by which the ground state gained."], "on_the_method": {"known_error": "We have no test on magnets or on bands as narrow as its electrons' and holes', whose masses depend strongly on the functional and the U, and whose real carriers often hop as small polarons."}}, "run_times": {"this_property": ["r²SCAN+U+rVV10 single point with band energies, 6 runs (11 atoms, 160 k-points, spin-polarised): from 16 s (bands at 2 k-points) to 66 s (bands at 320 k-points) on 16 vCPUs (Intel Xeon), summing to 4.0 min.", "BoltzTraP2, band interpolation and Boltzmann transport (11 atoms, 6 bands, 308 irreducible k-points): 8 s on 4 vCPUs (AMD EPYC).", "Together these used 64 vCPU-minutes."]}}